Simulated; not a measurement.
{"formula": "Ta5Ge3", "space_group": "I4/mcm", "property": "relaxed structure and ground state", "method": {"name": "revPBE+D3", "program": "dft", "in_general": "The crystal is relaxed with density functional theory in a plane-wave PAW code, using revPBE+D3, with spin. That is revPBE, a GGA functional, with the D3(BJ) correction for dispersion forces. DFT starts from a learned potential's guess (PET-MAD or PET-OMat) where that lies near the starting structure, and from the starting structure too where the guess goes far. A few collinear magnetic orders are tried wherever a moment survives, and the relaxation keeps the starting symmetry unless such an order lowers it. All this is at 0 K, for perfectly ordered crystals, without zero-point energy, spin–orbit coupling or a Hubbard U."}, "structure": {"cell": {"a": 6.579, "c": 11.921}, "sites": [["Ta", "4c", 0, 0, 0], ["Ta", "16l", 0.1605, 0.6605, 0.1543], ["Ge", "4a", 0, 0, 0.25], ["Ge", "8h", 0.3638, 0.8638, 0]], "relaxed_in": "revPBE+D3", "starting_structure": "a calculated one from the Materials Project", "before_relaxation": {"space_group": "I4/mcm", "cell": {"a": 6.635, "c": 12.017}, "sites": [["Ta", "4c", 0, 0, 0], ["Ta", "16l", 0.1608, 0.6608, 0.1538], ["Ge", "4a", 0, 0, 0.25], ["Ge", "8h", 0.3641, 0.8641, 0]]}}, "values": {"volume_Å3_per_atom": 16.12, "density_g_per_cm3": 14.45, "formation_energy_eV_per_atom": -0.481, "band_gap_eV": 0.0, "magnetic_order": "none"}, "notes_on_the_results": {"notes": ["Relaxed Ta₅Ge₃: space group I4/mcm, 16 atoms in the primitive cell, 16.12 Å³ per atom, 14.45 g/cm³", "Neighbours: Ta1 has 6 Ge (4 at 2.56 and 2 at 2.98 Å) and 8 Ta at 3.08 Å. Ta2 has 5 Ge (1 at 2.64, 2 at 2.69 and 2 at 2.72 Å) and 10 Ta (6 at 2.82 to 3.11 and 4 at 3.49 Å). Ge1 has 10 Ta (8 at 2.72 and 2 at 2.98 Å). Ge2 has 1 Ge at 2.54 Å and 8 Ta (2 at 2.56, 2 at 2.64 and 4 at 2.69 Å).", "Formation energy: −0.481 eV per atom, from bcc Ta (space group Im-3m) and Ge (space group Fd-3m).", "Magnetism: no moments. No lower state came from starting with parallel spins.", "Band gap (revPBE+D3): none, so it is a metal. The density of states at the Fermi level, averaged over about 0.1 eV, is 0.40 per eV per atom."]}, "run_times": {"this_calculation": ["revPBE+D3 single point, 5 runs (16 atoms): from 10 s (147 k-points, spin-polarised, light settings) to 23 s (432 k-points) on 4 vCPUs (AMD EPYC), summing to 79 s.", "revPBE+D3 relaxation (16 atoms, 144 k-points, 5 steps): 20 s on 4 vCPUs (AMD EPYC).", "revPBE+D3 single point with band energies (16 atoms, 200 k-points, bands at 90 k-points): 7 s on 16 vCPUs (AMD EPYC).", "s-dftd3, D3 dispersion energies at several volumes (16 atoms): 1 s on 4 vCPUs (AMD EPYC).", "Together these used 8.5 vCPU-minutes."]}}